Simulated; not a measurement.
{"formula": "Cu5(NH3)4(CN)6", "space_group": "P2_1/c", "property": "a calculation that gave no result", "of": {"calculation": "a slab", "settings": {"faces": 3, "most_electrons": 3000, "hybrid_electrons": 1650, "states": true, "thickness": 12, "hybrid": true}, "face": "(1 0 1)"}, "method": {"name": "a slab, for the crystal as relaxed in r²SCAN+rVV10", "program": "dft"}, "notes": ["The remaining notes are on the crystal's structure and ground state.", "Without a U, the gap in r²SCAN+rVV10 of a compound with moments on an open d shell can be several times too narrow.", "r²SCAN+rVV10 can choose the wrong magnetic order, or give one to a crystal that really has none."], "caution": "The crystal's structure or ground state is in some doubt; see the notes after the results.", "structure": {"cell": {"a": 7.135, "b": 8.821, "c": 12.654, "beta": 120.45}, "sites": [["Cu", "2a", 0, 0, 0], ["Cu", "4e", 0.3266, 0.1035, 0.5403], ["Cu", "4e", 0.3602, 0.0996, 0.8019], ["C", "4e", 0.0974, 0.015, 0.6825], ["C", "4e", 0.3981, 0.1968, 0.0828], ["C", "4e", 0.4598, 0.204, 0.354], ["N", "4e", 0.0631, 0.0394, 0.3948], ["N", "4e", 0.0875, 0.6566, 0.4177], ["N", "4e", 0.1243, 0.6231, 0.6562], ["N", "4e", 0.4513, 0.07, 0.1071], ["N", "4e", 0.4718, 0.582, 0.1122], ["H", "4e", 0.0051, 0.6501, 0.6748], ["H", "4e", 0.0338, 0.1763, 0.17], ["H", "4e", 0.1271, 0.7598, 0.4595], ["H", "4e", 0.2207, 0.6201, 0.415], ["H", "4e", 0.1945, 0.7227, 0.6544], ["H", "4e", 0.2399, 0.5633, 0.7295]], "relaxed_in": "r²SCAN+rVV10", "starting_structure": "a measured one from the Crystallography Open Database"}, "ground_state": {"method": "r²SCAN+rVV10", "program": "dft", "energy_above_hull_meV_per_atom": 170, "magnetic_order": "antiferromagnetic"}, "notes_on_the_results": {"notes": ["The slab of (1 0 1) gave no values. A run needed more time or memory than it was given.", "The remaining notes are on the crystal's structure and ground state.", "Its volume ends 9% smaller and its cell's a ends 7% shorter than in the measured structure from which it began. The calculation leaves out thermal and zero-point expansion.", "The spins lie 7.1 Å or more apart and hardly couple, so they would be paramagnetic at all but the lowest temperatures."]}, "run_times": {"this_calculation": ["The learned potential PET-OMat, first guess at the structure, which DFT may not use (66 atoms): 33 s on 4 vCPUs (Intel Xeon).", "The learned potential PET-OMat, screening and relaxations of candidate slabs, 8 runs: from 11 s (at most 96 atoms) to 25 min (at most 200 atoms, 11 faces) on 16 vCPUs, summing to 66 min.", "r²SCAN+rVV10 single point, 11 runs (spin-polarised): from 27 s (66 atoms, 18 k-points) to 17 min (66 atoms, 336 k-points) on 16 vCPUs, summing to 55 min.", "r²SCAN+rVV10 single point, 2 runs (spin-polarised, cell with vacuum): 21 min (198 atoms, 35 k-points) and 52 min (330 atoms, 24 k-points) on 32 vCPUs (Intel Xeon).", "r²SCAN+rVV10 relaxation in a fixed cell, 2 runs (spin-polarised, cell with vacuum): 12 min (132 atoms, 6 k-points, 21 steps) and 22 min (198 atoms, 12 k-points, 10 steps) on 16 vCPUs (Intel Xeon).", "r²SCAN+rVV10 single point with band energies (198 atoms, 12 k-points, bands at 17 k-points, spin-polarised, cell with vacuum): 14 min on 16 vCPUs (Intel Xeon).", "r²SCAN+rVV10 single point with band energies (66 atoms, 12 k-points, bands at 1 k-point, spin-polarised): 66 s on 4 vCPUs (Intel Xeon Platinum 8488C).", "r²SCAN+rVV10 single point, out of memory (330 atoms, 28 k-points, spin-polarised, cell with vacuum): 16 s on 16 vCPUs (Intel Xeon).", "HSE06 single point with band energies (66 atoms, 12 k-points, bands at 6 k-points, spin-polarised): 2.5 min on 32 vCPUs (Intel Xeon).", "Together these used 86 vCPU-hours."]}}